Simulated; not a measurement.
{"formula": "C14H12InN5O8", "space_group": "Aea2", "property": "vacancy", "of": {"defect": "In vacancy", "charge": 0}, "method": {"name": "r²SCAN+rVV10 supercell, relaxed in a fixed cell", "program": "dft", "known_error": "In 25 pure metals the vacancy's energy was 0.3 eV from the measured one on average and up to 1.1 eV off, and five vacancies other than O's in compounds with a gap were 0.2 to 1.1 eV too low; no alloy or metallic compound was checked, and of magnetic compounds only two oxides, whose O vacancies were 0.3 and 0.9 eV too high."}, "notes": ["It is in a supercell of 80 atoms that repeats every 8.8 Å.", "In the compound the chemical potential of In is at most its element's, and wherever it is lower, the vacancy costs less by as much.", "Only the neutral defect was calculated, though in a crystal with a gap a charged one may cost less.", "The remaining notes are on the crystal's structure and ground state.", "The gap in r²SCAN+rVV10 is typically 20 to 30% too narrow, by our tests."], "caution": "The crystal's structure or ground state is in some doubt; see the notes after the results.", "values": {"formation_energy_with_its_atom_put_in_its_element_eV": 8.52, "the_same_with_no_atom_moved_eV": 10.07, "element_as": "fcc In (space group Fm-3m)", "change_of_net_moment_muB": 1.0}, "structure": {"cell": {"a": 10.732, "b": 12.05, "c": 12.915}, "sites": [["In", "4a", 0, 0, -0.0035], ["C", "8b", 0.0238, 0.1717, 0.1739], ["C", "8b", 0.0513, 0.2217, 0.2681], ["C", "8b", 0.0792, 0.2881, 0.603], ["C", "8b", 0.097, 0.4433, 0.0382], ["C", "8b", 0.15, 0.1788, 0.3237], ["C", "8b", 0.1781, 0.0352, 0.8361], ["C", "8b", 0.2121, 0.0873, 0.2821], ["O", "8b", 0.1057, 0.3489, 0.525], ["O", "8b", 0.1294, 0.1987, 0.6243], ["O", "8b", 0.1275, 0.4515, 0.3015], ["O", "8b", 0.145, 0.0864, 0.9191], ["N", "4a", 0, 0, 0.6007], ["N", "8b", 0.0875, 0.0837, 0.1406], ["N", "8b", 0.1795, 0.0395, 0.1931], ["H", "8b", -0.0019, 0.2918, 0.2956], ["H", "8b", 0.0432, 0.0579, 0.6466], ["H", "8b", 0.0516, 0.3871, 0.984], ["H", "8b", 0.1506, 0.0064, 0.4977], ["H", "8b", 0.1586, 0.3984, 0.0902], ["H", "8b", 0.1784, 0.2142, 0.3972]], "relaxed_in": "r²SCAN+rVV10", "starting_structure": "a measured one from the Crystallography Open Database"}, "ground_state": {"method": "r²SCAN+rVV10", "program": "dft", "energy_above_hull_meV_per_atom": 241, "magnetic_order": "none"}, "notes_on_the_results": {"notes": ["Relaxing moves the nearest atoms: 4 O by between 0.11 Å inwards and 0.52 Å outwards; 2 N by 0.40 Å outwards. That counts only the distance from the site, and the whole move is up to 1.18 Å. The distances that shorten by 0.4 Å or more, to under 3.6 Å, are 1 N–N from 2.76 to 1.45 Å, 2 N–N from 3.30 to 2.24 Å, 1 O–O from 2.98 to 2.14 Å, 2 C–N from 3.33 to 2.43 Å, 2 C–N from 3.36 to 2.73 Å, 2 C–O from 3.31 to 2.75 Å and 55 more, which may include new bonds. Further out, 6 C, 2 N and 4 H move by 0.7 to 1.3 Å.", "The crystal's gap in r²SCAN+rVV10 is 3.08 eV, and the vacancy leaves 8.0 electrons in it, about 0.5 eV above the valence band, and 3.0 empty states in it, about 2.2 eV above the valence band. Further empty levels lie down to about 0.3 eV under the conduction band, and further filled levels lie up to about 0.3 eV above the valence band.", "A learned potential (PET-OMat) gave DFT its first guess, and found no other low minimum by pushing the atoms around this vacancy. From the undistorted crystal, DFT reached the same energy.", "The remaining notes are on the crystal's structure and ground state.", "The crystal's relaxation moved far from the starting structure.", "Its cell's a ends 17% shorter than in the measured structure from which it began. The calculation leaves out thermal and zero-point expansion."]}, "run_times": {"this_property": ["The learned potential PET-OMat, relaxations of a supercell with a vacancy (79 atoms, 1 defect position): 4.7 min on 16 vCPUs (AMD EPYC).", "r²SCAN+rVV10 relaxation in a fixed cell, 5 runs (8 k-points): from 28 s (80 atoms, 11 steps) to 59 s (79 atoms, spin-polarised, 11 steps) on 16 vCPUs (AMD EPYC), summing to 3.9 min.", "r²SCAN+rVV10 single point, 8 runs: from 16 s (80 atoms, 8 k-points) to 48 s (79 atoms, 3×3×3 k-mesh, spin-polarised) on 16 vCPUs (AMD EPYC), summing to 3.1 min.", "Together these used 3.1 vCPU-hours.", "Its runs, timed or not, include those on the perfect crystal, but not any shared ones behind its element's energy."]}}